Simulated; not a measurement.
{"formula": "MnAuSb", "space_group": "F-43m", "property": "surface energy and work function", "of": {"face": "(1 1 0)", "termination": "MnAuSb, with MnAuSb at 2.26 Å beneath it as cut"}, "method": {"name": "r²SCAN on a slab", "program": "dft", "known_error": "In our r²SCAN tests on four faces of Fe and Ni, work functions were 0.25 to 1.0 eV too low, and Fe's mean surface energy matched measurement; other magnets' are untested."}, "notes": ["The slab was started in the crystal's magnetic order, and no other was tried at the face.", "The surface stress is rough: in our test on one face of a metal, it went from 0.8 to 1.9 N/m with the mesh and the thickness.", "The moments are sizes, for each element's outermost atoms, however deep those lie. Each is within a sphere whose radius is about 0.4 of its atom's shortest bond, so a change in that bond at the face changes the value by that alone.", "The cut breaks 13.7 Mn–Sb (3.19 Å), 6.8 Au–Sb (2.78 Å) and 6.8 Mn–Au (2.78 Å) bonds per nm², for the two new faces together.", "The slab is bare and stoichiometric. A learned potential (PET-OMat) chose its cut and starting positions, from which r²SCAN relaxed it. A reconstruction may have been missed, and no other thickness was tried.", "The values leave out spin–orbit coupling.", "The remaining notes are on the crystal's structure and ground state.", "r²SCAN can give a metal moments that are too large, or that the real one lacks, and can choose the wrong order.", "r²SCAN's large moments on Mn made several metals' volumes over 5% too large in our tests."], "caution": "Some of these results are doubtful; see the notes after them.", "structure": {"cell": {"a": 6.415}, "sites": [["Mn", "4a", 0, 0, 0], ["Au", "4c", 0.25, 0.25, 0.25], ["Sb", "4b", 0.5, 0.5, 0.5]], "relaxed_in": "r²SCAN", "starting_structure": "a measured one from the Crystallography Open Database", "slab": {"atoms": 36, "thickness_A": 13.5, "surface_cell": {"a": 7.89, "b": 7.89, "gamma": 69.8}}}, "values": {"surface_energy_J_per_m2": 0.7, "work_function_eV": null, "tensile_surface_stress_averaged_over_directions_N_per_m": 0.1, "outer_atoms_move_out_from_slab_middle_A": {"Mn": -0.57, "Au": -0.1, "Sb": 0.3}, "moment_within_spheres_of_topmost_atoms_μB": {"Mn": 4.24}, "their_moment_within_spheres_in_the_crystal_μB": {"Mn": 4.35}}, "ground_state": {"method": "r²SCAN", "program": "dft", "energy_above_hull_meV_per_atom": 35, "magnetic_order": "antiferromagnetic"}, "notes_on_the_results": {"notes": ["The crystal has next to no gap, but the slab has one of 0.21 eV, and its Fermi level is taken at the middle of that. So its levels are unreliable, and aren't given as values.", "The remaining notes are on the crystal's structure and ground state.", "In its magnetic order, a distortion strains the crystal by up to 0.9%, which is averaged out in the structure that is given."]}, "run_times": {"this_property": ["The learned potential PET-OMat, first guess at the structure, which DFT may not use (12 atoms): 10 s on 4 vCPUs (AMD EPYC).", "The learned potential PET-OMat, screening and relaxations of candidate slabs, 4 runs (at most 96 atoms): from 47 s (1 face) to 3.2 min (8 faces) on 16 vCPUs (AMD EPYC), summing to 6.8 min.", "r²SCAN relaxation in a fixed cell, 3 runs (spin-polarised, cell with vacuum): from 1.9 min (24 atoms, 36 k-points, 7 steps) to 3.3 min (36 atoms, 20 k-points, 7 steps) on 16 vCPUs (AMD EPYC), summing to 7.8 min.", "r²SCAN single point, 6 runs (spin-polarised): from 73 s (12 atoms, 735 k-points) to 1.8 min (36 atoms, 49 k-points, cell with vacuum) on 16 vCPUs (AMD EPYC), summing to 8.6 min.", "r²SCAN single point with band energies (36 atoms, 49 k-points, bands at 20 k-points, spin-polarised, cell with vacuum): 3.9 min on 16 vCPUs (AMD EPYC).", "Together these used 7.2 vCPU-hours.", "These runs were for 3 cuts of its faces together."]}}